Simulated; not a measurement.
{"formula": "Mn6Ga29", "space_group": "P-1", "property": "magnetic ground state among collinear orders", "method": {"name": "r²SCAN", "program": "dft", "known_error": "On metals of V to Ni other than oxides and halides in our tests, it told rightly whether a magnet has a net moment or is an antiferromagnet in 82 of 96, made strong magnets' net moments 14% too large on average, and gave moments to 13 of 22 that have no magnetic order. Its competing phases and elements may have used any of our builds. Put on one zero, their energies agreed within 0.13 meV per atom in nine of ten, but about one magnetic run in fifty ended in another state."}, "notes": ["The moments are spins alone, and a site's is that within a sphere whose radius is about 0.4 of its atom's shortest bond.", "A label such as Mn1 counts that element's sites, in the structure's order.", "Plain r²SCAN's moments in the antiferromagnetic metals that we tested were about right where the measured ones are large, but 1 to 2 μB too high where those are about 2 μB or less. Plain r²SCAN also gives moments, small or large, to many metals that have no magnetic order."], "caution": "Some of these results are doubtful; see the notes after them.", "values": {"magnetic_order": "antiferromagnetic", "kind_of_order_is_decided_in_this_method": true, "net_moment_μB_per_formula_unit": 0.0, "site_moments_μB": {"Mn1": [1.41, -1.41], "Mn2": [1.31, -1.31], "Mn3": [1.79, -1.79], "Mn4": [1.81, -1.81], "Mn5": [1.28, -1.28], "Mn6": [1.46, -1.46]}, "list_of_orders": [{"order": "the ground state's order (spins opposed in all of the Mn2–Mn2 pairs at 3.04 Å, all of the Mn5–Mn5 pairs at 3.05 Å, all of the Mn4–Mn6 pairs at 3.10 Å, all of the Mn3–Mn4 pairs at 4.61 Å and all of the Mn1–Mn5 pairs at 4.81 Å)", "energy_meV_per_magnetic_atom": -25}, {"order": "spins opposed in all of the Mn2–Mn2 pairs at 3.04 Å, all of the Mn5–Mn5 pairs at 3.05 Å, all of the Mn4–Mn6 pairs at 3.10 Å, half of the Mn3–Mn4 pairs at 4.61 Å and all of the Mn1–Mn5 pairs at 4.81 Å", "energy_meV_per_magnetic_atom": -16.2}, {"order": "spins opposed in all of the Mn2–Mn2 pairs at 3.04 Å, all of the Mn5–Mn5 pairs at 3.05 Å, all of the Mn4–Mn6 pairs at 3.10 Å, half of the Mn3–Mn4 pairs at 4.61 Å and half of the Mn1–Mn5 pairs at 4.81 Å", "energy_meV_per_magnetic_atom": -15.7}, {"order": "spins opposed in none of the Mn2–Mn2 pairs at 3.04 Å, none of the Mn5–Mn5 pairs at 3.05 Å, all of the Mn4–Mn6 pairs at 3.10 Å, none of the Mn3–Mn4 pairs at 4.61 Å and none of the Mn1–Mn5 pairs at 4.81 Å (0.3 to 1.8 μB on Mn)", "energy_meV_per_magnetic_atom": 0}]}, "structure": {"cell": {"a": 6.241, "b": 9.999, "c": 18.687, "alpha": 90.68, "beta": 91.03, "gamma": 90.56}, "sites": [["Mn", "2i", 0.0018, 0.3361, 0.335], ["Mn", "2i", 0.0052, 0.6546, 0.0033], ["Mn", "2i", 0.0103, 0.3515, 0.6734], ["Mn", "2i", 0.4834, 0.1532, 0.8281], ["Mn", "2i", 0.497, 0.8452, 0.4948], ["Mn", "2i", 0.499, 0.1585, 0.1644], ["Ga", "2i", 0.0129, 0.0708, 0.3401], ["Ga", "2i", 0.0353, 0.4994, 0.5634], ["Ga", "2i", 0.0542, 0.5025, 0.8967], ["Ga", "2i", 0.064, 0.4883, 0.228], ["Ga", "2i", 0.0538, 0.8958, 0.0247], ["Ga", "2i", 0.1378, 0.1409, 0.7276], ["Ga", "2i", 0.1881, 0.0021, 0.5207], ["Ga", "2i", 0.1865, 0.9941, 0.8534], ["Ga", "2i", 0.192, 0.9943, 0.1791], ["Ga", "2i", 0.218, 0.7809, 0.4043], ["Ga", "2i", 0.2416, 0.2417, 0.079], ["Ga", "2i", 0.2461, 0.7504, 0.7522], ["Ga", "2i", 0.2532, 0.2565, 0.4234], ["Ga", "2i", 0.2485, 0.7582, 0.5825], ["Ga", "2i", 0.2469, 0.2451, 0.5898], ["Ga", "2i", 0.248, 0.2447, 0.2498], ["Ga", "2i", 0.2581, 0.2561, 0.9156], ["Ga", "2i", 0.2629, 0.7438, 0.2506], ["Ga", "2i", 0.2523, 0.7446, 0.9173], ["Ga", "2i", 0.2814, 0.7175, 0.0951], ["Ga", "2i", 0.3083, 0.4985, 0.3515], ["Ga", "2i", 0.317, 0.5182, 0.6754], ["Ga", "2i", 0.3178, 0.4921, 0.0225], ["Ga", "2i", 0.3211, 0.3618, 0.7821], ["Ga", "2i", 0.4258, 0.011, 0.396], ["Ga", "2i", 0.4419, 0.6057, 0.4792], ["Ga", "2i", 0.447, 0.9951, 0.0622], ["Ga", "2i", 0.464, 0.9859, 0.727], ["Ga", "2i", 0.4749, 0.4272, 0.1635]], "relaxed_in": "r²SCAN", "starting_structure": "a calculated one from the Materials Project"}, "ground_state": {"method": "r²SCAN", "program": "dft", "energy_above_hull_meV_per_atom": 51}, "notes_on_the_results": {"notes": ["By their coarse meshes of k-points, the list's energies can be several meV off.", "Spins are opposed in all of the Mn2–Mn2 pairs at 3.09 Å and in all of the Mn5–Mn5 pairs at 3.10 Å. The spins form alternating (010) layers, 1.9 to 3.1 Å apart.", "This is the lowest state found from 54 collinear starts (three more did not converge). The list's distances and energies, per Mn, are from rougher runs with fewer k-points, on the structure relaxed from parallel spins. With the two compared states relaxed and with the full k-points, this state lies 30 meV per Mn below the state that parallel spins led to. Some spins of a parallel start turned over by themselves, so there is no relaxed parallel state to compare with. The list leaves out further states, from −15.7 up."]}}